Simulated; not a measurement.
{"formula": "K2TcBrCl5", "space_group": "I4mm", "property": "refractive index and optical absorption", "method": {"name": "r²SCAN+rVV10 by independent particles, moved to HSE06's gap, without excitons, local fields, phonons or spin–orbit coupling", "program": "dft", "known_error": "We have no test on magnets, and in our tests on 54 other crystals with direct gaps over 1.2 eV, it missed the refractive index measured below the gap by 3% on average."}, "notes": ["In a magnet one shift for all transitions is crude, and those within an ion's own shell, which colour many such crystals, are missing.", "The onsets share the error of HSE06's gap. In our one test on a magnet of a 4d or 5d metal HSE06's gap was about 2 eV wider than the measured one, and in 44 magnetic insulators of 3d metals it missed by 0.7 eV on average.", "The remaining notes are on the crystal's structure and ground state.", "Without a U, the gap in r²SCAN+rVV10 of a compound with moments on an open d shell can be several times too narrow.", "r²SCAN+rVV10 can choose the wrong magnetic order, or give one to a crystal that really has none."], "structure": {"cell": {"a": 6.92, "c": 9.907}, "sites": [["K", "4b", 0, 0.5, 0], ["Tc", "2a", 0, 0, 0.2491], ["Br", "2a", 0, 0, 0.5018], ["Cl", "2a", 0, 0, 0.0101], ["Cl", "8c", 0.2407, 0.2407, 0.2509]], "relaxed_in": "r²SCAN+rVV10", "starting_structure": "a calculated one from the Alexandria database"}, "values": {"refractive_index_at_long_wavelengths": 1.93, "electronic_permittivity": 3.72, "refractive_index_at_589_nm": 2.02, "refractive_index_at_589_nm_by_polarisation": {"across c": 1.99, "along c": 2.06}, "birefringence_at_long_wavelengths": 0.048, "birefringence_at_589_nm": 0.067, "abbe_number": 13, "onset_of_direct_absorption_at_1_per_μm_eV": 3.29, "onset_above_band_gap_eV": 0.21, "onset_of_direct_absorption_at_10_per_μm_eV": 3.33, "direct_absorption_at_589_nm_per_μm": 0, "efficiency_of_an_ideal_solar_cell_0.5_μm_thick_by_direct_absorption_percent": 2.2}, "ground_state": {"method": "r²SCAN+rVV10", "program": "dft", "energy_above_hull_meV_per_atom": 5, "magnetic_order": "antiferromagnetic"}, "notes_on_the_results": {"notes": ["Every transition is moved up by 1.04 eV, which makes the least direct gap 3.10 eV, as in HSE06. That is also its band gap, to within 0.02 eV.", "The transition across r²SCAN+rVV10's least direct gap is forbidden or nearly so: its Kane energy 2|p|²/m is under 0.01 eV. The first transition at that point whose mean Kane energy is 1 eV or more lies 0.96 eV higher.", "The polarisations' onsets lie close together: their spread, from where one reaches 1 per μm to where all do, is 0.02 eV.", "Up to 10 eV, the mean ε₂, smoothed by 0.1 eV, has 6 peaks, of which the lowest in energy and the most prominent are 2.0 at 3.4 eV, 3.3 at 4.2 eV, 3.2 at 6.8 eV and 2.6 at 7.6 eV.", "Sunlight (AM1.5G) offers 1.4 mA/cm² above the band gap of 3.08 eV, of which a film 500 nm thick on a mirror, with no reflection at its front, absorbs 0.9. With only the radiative loss of a perfect absorber with that gap, a film's efficiency would be 2.2%."]}, "run_times": {"this_property": ["HSE06 single point with band energies (18 atoms, 3×3×3 k-mesh, bands at 6 k-points, spin-polarised): 89 s on 16 vCPUs (Intel Xeon).", "r²SCAN+rVV10 single point with independent-particle optics (18 atoms, 100 k-points, 50-point k-mesh for the optics, 171 bands, k·p interpolation between the k-points, spin-polarised): 1.7 min on 16 vCPUs (Intel Xeon).", "r²SCAN+rVV10 single point with independent-particle optics (18 atoms, 100 k-points, 1 k-point for the optics, 43 empty bands, spin-polarised): 70 s on 16 vCPUs (Intel Xeon).", "Together these used 70 vCPU-minutes."]}}